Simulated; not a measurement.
{"formula": "KAcTe2", "space_group": "P6_3/mmc", "property": "relaxed structure and formation energy", "method": {"name": "r²SCAN+rVV10", "program": "dft", "known_error": "On compounds with a large volume per atom in our tests, it missed measured formation enthalpies by 0.06 eV per atom and volumes by 1.7% on average."}, "notes": ["A learned potential took the relaxation's first steps, and DFT finished it. No distortion of lower symmetry was looked for, except any that an order of spins or orbitals brings, so the crystal may be unstable against one.", "The values with spin–orbit coupling rest on a further run, with no atom moved. All the others leave it out.", "The hull is built from a list of measured and predicted phases of these elements, in the same method. Most of those were relaxed by a learned potential and then loosely by DFT, which in a few left the potential's cell as it was.", "The formation energy is relative to bcc K, fcc Ac and trigonal Te.", "Actinium has no stable isotope, so this crystal is radioactive.", "The gap in r²SCAN+rVV10 is typically 20 to 30% too narrow, by our tests.", "With spin–orbit coupling a gap in r²SCAN+rVV10 is usually too narrow, so it needn't be nearer the real one than the gap without."], "structure": {"cell": {"a": 4.795, "c": 16.511}, "sites": [["K", "2c", "1/3", "2/3", 0.25], ["Ac", "2a", 0, 0, 0], ["Te", "4f", "1/3", "2/3", 0.6126]], "relaxed_in": "r²SCAN+rVV10", "before_relaxation": {"source": "a calculated one from the Alexandria database", "space_group": "P6_3/mmc", "cell": {"a": 4.835, "c": 16.717}, "sites": [["K", "2c", "1/3", "2/3", 0.25], ["Ac", "2a", 0, 0, 0], ["Te", "4f", "1/3", "2/3", 0.6107]]}}, "values": {"formation_energy_eV_per_atom": -1.746, "energy_above_hull_meV_per_atom": 14, "cohesive_energy_eV_per_atom": 4.19, "band_gap_eV": 2.09, "gap_is_direct": false, "least_direct_gap_eV": 2.43, "density_g_per_cm3": 5.27, "volume_Å3_per_atom": 41.1, "magnetic_order": "none", "formation_energy_with_spin_orbit_eV_per_atom": -1.74, "band_gap_with_spin_orbit_eV": 1.9, "least_direct_gap_with_spin_orbit_eV": 2.19, "dimensions_of_bonding": 3, "is_polar": false, "nearest_neighbours_Å": {"Ac–Te": 3.34, "K–Te": 3.58}, "neighbours": {"K": "6 Te at 3.58 Å [KTe₆ trigonal prism]", "Ac": "6 Te at 3.34 Å [AcTe₆ octahedron]", "Te": "3 Ac at 3.34 Å and 3 K at 3.58 Å"}, "lowest_mixture_of_other_formulas": [{"formula": "Ac2Te3", "space_group": "Pnma", "share_of_atoms": 0.625, "formation_energy_eV_per_atom": -1.921, "structure_is_by_analogy": true}, {"formula": "K2Te", "space_group": "Fm-3m", "share_of_atoms": 0.375, "formation_energy_eV_per_atom": -1.205, "structure_is_from": "the Materials Project"}], "energy_above_that_mixture_meV_per_atom": -94}, "notes_on_the_results": {"notes": ["Through its 6 Te, Ac shares edges with 6 Ac. That count leaves out K.", "The crystal lies 14 meV per atom above another structure of this formula, one built by analogy with a form of KLaTe₂, in space group R-3m. That structure has a formation energy of −1.760 eV per atom and 40.8 Å³ per atom, and is listed with 4 atoms in its primitive cell. On its own mesh of k-points, that structure's gap is 2.2 eV in r²SCAN+rVV10.", "No moments survive from a start with parallel spins.", "The band gap is indirect, from a point near k = (0.11, 0.11, 0) to M. The least direct gap lies at M. Here k is in the reciprocal axes of the conventional cell."]}, "run_times": {"relaxation_and_ground_state": ["The learned potential PET-MAD, first guess at the structure, which DFT may not use (8 atoms): 14 s on 4 vCPUs (AMD EPYC).", "r²SCAN+rVV10 single point, 2 runs (8 atoms): 20 s (32 k-points) and 1.9 min (50 k-points, spin-polarised) on 4 vCPUs (Intel Xeon).", "r²SCAN+rVV10 relaxation (8 atoms, 50 k-points, 9 steps): 4.8 min on 4 vCPUs (Intel Xeon).", "r²SCAN+rVV10 relaxation (8 atoms, 192 k-points, 4 steps): 37 s on 16 vCPUs (Intel Xeon).", "r²SCAN+rVV10 single point with band energies, 3 runs (8 atoms, 50 k-points): from 36 s (bands at 24 k-points) to 69 s (bands at 45 k-points) on 4 vCPUs (Intel Xeon), summing to 2.6 min.", "r²SCAN+rVV10+SOC single point with band energies, 2 runs (8 atoms, 32 k-points): 44 s (bands at 10 k-points) and 4.5 min (with a search for the band edges over many further k-points) on 16 vCPUs (Intel Xeon).", "Together these used 2.2 vCPU-hours."]}}